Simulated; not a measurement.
{"formula": "MgAl2O4", "space_group": "Fd-3m", "property": "a dopant's or impurity's charge states, levels and formation energy", "of": {"defect": "Fe on Al's site"}, "series": ["Guests on Al's site in MgAl2O4 (Fd-3m)", "Fe on Al's site in different crystals"], "results": {"r²SCAN": {"method": {"name": "r²SCAN supercell at one k-point, searched from several starting structures in PBEsol, corrected for its size, and set against HSE06's band edges, with the energies of the states that are stable or nearly so from a larger supercell of 182 atoms", "program": "VASP 6.6.1 for the supercells and the alignment of the band edges, and our DFT code for the host's permittivities, gap in HSE06 and competing phases, with our own scripts for the search, the relaxations and the size correction", "known_error": "As it's run here, against 45 measured levels of 3d metals on a site (19 in Si or Ge), this method was 0.21 eV off on average, or 17% of the gap (101% at worst), and mostly too high, where guessing mid-gap is 24% off. Any that it didn't find in the gap (8) count as at its edge. That missed our pass mark, since it often mistook the change from one guest to another. As it's run here, 30 levels of 3d metals were 0.19 eV from measured ones on average, or 22% of their mean depth, and mostly too high. Any that it didn't find in the gap (1) count as at its edge. The tests of the method as it's run here weren't blind: the calculation, and our rules for which values count, were refined after results on those cases had been seen, though nothing was fitted to them. With earlier builds and no larger supercell, a blind test passed our mark on 28 levels of Ti to Cu, nearly all in tetrahedral semiconductors, whose depths were 0.18 eV from measured ones on average (21% of the mean depth), though both in gaps of over 3.5 eV were 0.8 eV too high. Formation energies were checked only for 8 interstitial 3d metals in Si, and were 0.43 eV (16%) from measured ones on average, and mostly too low.", "formation_energies": "They are VASP's, all lowered by 0.13 eV, which is our DFT code's difference from it on single points at a charge of 0, each with its own elements. That is because VASP's PAW files here are lighter. At a charge of +2 the shifted energy still lies about 0.26 eV above our DFT code's."}, "values": {"host_band_gap_in_HSE06_eV": 7.18, "stable_charges": [2, 1, 0, -1], "further_charges_may_be_stable": true, "transition_levels": [{"charges": "+2/+1", "above_valence_band_eV": 0.99, "below_conduction_band_eV": 6.19}, {"charges": "+1/0", "above_valence_band_eV": 2.17, "below_conduction_band_eV": 5.01}, {"charges": "0/-1", "above_valence_band_eV": 4.62, "below_conduction_band_eV": 2.57}], "formation_energy_with_fermi_level_at_valence_band_top_eV": {"+2": -2.73, "+1": -1.74, "0": 0.43, "-1": 5.05, "-2": 12.32}, "formation_energy_with_fermi_level_in_mid_gap_eV": 0.43, "growth_for_these_energies": {"favours_the_defect": "most", "chemical_potentials_from_elements_at_0_K_eV": {"Fe": -0.04, "Al": -4.13}, "in_equilibrium_with": ["solid MgFe₂O₄ from the Materials Project"]}, "unpaired_electrons": {"+2": 3, "+1": 2, "0": 5, "-1": 4}, "capture_of_a_carrier": {"charge_before": -1, "captures": "hole", "zero_phonon_line_eV": 4.62, "relaxation_energy_eV": 1.1, "mean_phonon_energy_meV": 76, "huang_rhys_factor": 14.5, "classical_barrier_to_nonradiative_capture_eV": 2.81, "emission_peak_if_radiative_eV": 3.52, "emission_width_at_300_K_eV": 0.72}}, "bader_charges": {"method": "Bader's partition of r²SCAN's density in our DFT code, on VASP's structures and spins, in units of e. They are usually much smaller than formal charges.", "by_the_cell's_charge": {"+2": {"guest": 2.0, "atom_that_it_replaces": 2.59, "nearest_neighbours": [{"element": "O", "count": 6, "mean_charge": -1.39, "in_the_perfect_crystal": -1.73}]}, "+1": {"guest": 1.83, "atom_that_it_replaces": 2.59, "nearest_neighbours": [{"element": "O", "count": 6, "mean_charge": -1.48, "in_the_perfect_crystal": -1.73}]}, "0": {"guest": 1.87, "atom_that_it_replaces": 2.59, "nearest_neighbours": [{"element": "O", "count": 6, "mean_charge": -1.62, "in_the_perfect_crystal": -1.73}]}, "−1": {"guest": 1.39, "atom_that_it_replaces": 2.59, "nearest_neighbours": [{"element": "O", "count": 6, "mean_charge": -1.67, "in_the_perfect_crystal": -1.73}]}}}, "second_code": {"method": "Our DFT code repeated the stable states in r²SCAN as single points on VASP's structures and spins, with its own PAW files and its own energies of the elements. It then searched each for a lower electronic state, with the spin free and the atoms held. The structures, the band edges, any change in a larger supercell and any hydrogen-like estimate are taken from the first calculation, so those aren't checked.", "levels_above_valence_band": {"(+2/+1)": {"VASP_eV": 0.99, "dft_eV": 1.09, "difference_as_percent_of_the_gap": 1.4}, "(+1/0)": {"VASP_eV": 2.17, "dft_eV": 2.34, "difference_as_percent_of_the_gap": 2.3}, "(0/−1)": {"VASP_eV": 4.62, "dft_eV": 4.65, "difference_as_percent_of_the_gap": 0.4}}, "formation_energy_from_the_elements_in_mid_gap": {"VASP_eV": 4.66, "dft_eV": 4.52, "difference_as_percent": -2.8}, "search_by_charge": {"+2": "It found no state more than 0.05 eV lower.", "+1": "It found no state more than 0.05 eV lower.", "0": "It found no state more than 0.05 eV lower.", "−1": "It found no state more than 0.05 eV lower."}}}, "HSE06": {"method": {"name": "HSE06 supercell at one k-point, with the atoms relaxed from where r²SCAN left them after a search in PBEsol, and also from where the other hybrid did, and corrected for its size, with r²SCAN's changes of energy in a larger supercell of 182 atoms", "program": "Our DFT code, after the semilocal runs in VASP 6.6.1, with our own scripts for the search, the relaxations and the size correction", "known_error": "As it's run here, against 45 measured levels of 3d metals on a site (19 in Si or Ge), this method was 0.18 eV off on average, or 16% of the gap (101% at worst), where guessing mid-gap is 24% off. Any that it didn't find in the gap (7) count as at its edge. That missed our pass mark, since it often mistook the change from one guest to another. As it's run here, 30 levels of 3d metals were 0.18 eV from measured ones on average, or 21% of their mean depth. Any that it didn't find in the gap (5) count as at its edge. The tests of the method as it's run here weren't blind: the calculation, and our rules for which values count, were refined after results on those cases had been seen, though nothing was fitted to them."}, "values": {"host_band_gap_eV": 7.18, "stable_charges": [2, 1, 0, -1], "further_charges_may_be_stable": true, "transition_levels": [{"charges": "+2/+1", "above_valence_band_eV": 0.46, "below_conduction_band_eV": 6.73}, {"charges": "+1/0", "above_valence_band_eV": 1.52, "below_conduction_band_eV": 5.66}, {"charges": "0/-1", "above_valence_band_eV": 4.29, "below_conduction_band_eV": 2.9}], "capture_of_a_carrier": {"charge_before": -1, "captures": "hole", "zero_phonon_line_eV": 4.29, "relaxation_energy_eV": 1.18, "mean_phonon_energy_meV": 77, "huang_rhys_factor": 15.3, "classical_barrier_to_nonradiative_capture_eV": 2.05, "emission_peak_if_radiative_eV": 3.11, "emission_width_at_300_K_eV": 0.75}}}, "DD-RSH-CAM": {"method": {"name": "DD-RSH-CAM supercell at one k-point, with the atoms relaxed from where r²SCAN left them after a search in PBEsol, and also from where the other hybrid did, and corrected for its size, with r²SCAN's changes of energy in a larger supercell of 182 atoms", "program": "Our DFT code, after the semilocal runs in VASP 6.6.1, with our own scripts for the search, the relaxations and the size correction", "known_error": "As it's run here, against 42 measured levels of 3d metals on a site (19 in Si or Ge), this method was 0.23 eV off on average, or 19% of the gap (89% at worst), where guessing mid-gap is 24% off. Any that it didn't find in the gap (7) count as at its edge. That missed our pass mark, since it often mistook the change from one guest to another. It gave no value for 3 more. As it's run here, 27 levels of 3d metals were 0.44 eV from measured ones on average, or 51% of their mean depth. We count that as a miss. Any that it didn't find in the gap (7) count as at its edge. It gave no value for 3 more, which may be the harder ones. The tests of the method as it's run here weren't blind: the calculation, and our rules for which values count, were refined after results on those cases had been seen, though nothing was fitted to them."}, "values": {"host_band_gap_eV": 9.23, "stable_charges": [2, 1, 0, -1], "further_charges_may_be_stable": true, "transition_levels": [{"charges": "+2/+1", "above_valence_band_eV": 0.98, "below_conduction_band_eV": 8.26}, {"charges": "+1/0", "above_valence_band_eV": 1.45, "below_conduction_band_eV": 7.78}, {"charges": "0/-1", "above_valence_band_eV": 6.09, "below_conduction_band_eV": 3.14}], "capture_of_a_carrier": {"charge_before": -1, "captures": "hole", "zero_phonon_line_eV": 6.09, "relaxation_energy_eV": 1.35, "mean_phonon_energy_meV": 78, "huang_rhys_factor": 17.2, "classical_barrier_to_nonradiative_capture_eV": 4.17, "emission_peak_if_radiative_eV": 4.74, "emission_width_at_300_K_eV": 0.8}}}}, "formation_energy_from_the_elements_in_mid_gap": {"about": "The guest comes from its element at 0 K, and any atom that it replaces returns to its own, so no compound limits their chemical potentials. The Fermi level is in the middle of HSE06's gap, and each method has its own lowest charge there. The elements have r²SCAN's structures and magnetic orders in each method, but for weak moments and moves worth under 0.05 eV, and any change that r²SCAN found in a larger supercell is added in each. Unless it's noted otherwise, the r²SCAN and rev-vdW-DF2 values are VASP's, shifted by our DFT code's difference from it on single points in r²SCAN. The HSE06 value comes from the same code and supercells as its levels, with no dispersion forces. The rev-vdW-DF2 value comes from single points in VASP on r²SCAN's structures and spins, at each charge within 0.5 eV of the lowest in r²SCAN. HSE06's and rev-vdW-DF2's formation energies haven't been checked against measurements. HSE06's value rests on elemental Fe, and a hybrid is poorly suited to a magnetic metal.", "r²SCAN": {"program": "VASP, shifted towards our DFT code", "charge": 0, "energy_eV": 4.52}, "HSE06": {"program": "our DFT code", "charge": 0, "energy_eV": 3.81, "by_charge_with_fermi_level_at_valence_band_top_eV": {"+2": 1.84, "+1": 2.3, "0": 3.81, "−1": 8.1}}, "rev-vdW-DF2": {"program": "VASP, shifted towards our DFT code", "charge": 0, "energy_eV": 5.17}, "agreement": {"on_the_sign": "they agree", "spread_eV": 1.36, "spread_as_percent_of_the_mean_size": 30}}, "explaining_quantities": {"about": "These are for the first supercell, and the charges that came out stable, except those whose energy is only an estimate. Each functional relaxes from the last one's structure, and stops once it's predicted to gain under 8 meV more (16 in r²SCAN, after its first step), so distances may be a few hundredths of an Å off its own minimum, or still the last one's. One k-point can split bonds that should be equal, by as much as 6% for a soft centre in a narrow gap, and so a splitting of that size doesn't show a real distortion. A guest's move off its site may be false too. Orbitals are Kohn–Sham ones at the supercell's one k-point, which misses the band edges, and count from that functional's own valence-band top with no correction for the cell's charge, so they aren't transition levels. The nearest atoms needn't all be bonded.", "host_band_edges_on_r²SCAN's_structure_with_the_mean_potentials_aligned": {"r²SCAN": {"valence_band_top_eV": 0.0, "conduction_band_bottom_eV": 6.2}, "HSE06": {"valence_band_top_eV": -0.86, "conduction_band_bottom_eV": 6.32}}, "host_static_permittivity_in_r²SCAN_principal_values": [8.0, 8.0, 8.0], "r²SCAN": {"moments_and_shares": "within VASP's atomic spheres", "nearest_atoms_of_the_replaced_atom_Å": {"O": [1.92, 1.92, 1.92, 1.92, 1.92, 1.92]}, "by_charge": {"+2": {"no_atom_moved_in_this_functional": true, "nearest_atoms_Å": {"O": [1.86, 1.86, 1.86, 1.86, 1.87, 1.87]}, "guest_off_its_site_Å": 0.0, "largest_move_of_a_host_atom_Å": 0.06, "the_cell's_moment_μB": 3, "moment_on_the_guest_μB": 2.62, "highest_filled_orbital": {"eV": -0.1, "percent_on_the_guest": 0}, "lowest_empty_orbital": {"eV": 0.7, "percent_on_the_guest": 78}}, "+1": {"nearest_atoms_Å": {"O": [1.9, 1.9, 1.9, 1.9, 1.92, 1.92]}, "guest_off_its_site_Å": 0.0, "largest_move_of_a_host_atom_Å": 0.03, "the_cell's_moment_μB": 2, "moment_on_the_guest_μB": 1.92, "highest_filled_orbital": {"eV": 0.89, "percent_on_the_guest": 81}, "lowest_empty_orbital": {"eV": 1.87, "percent_on_the_guest": 84}}, "0": {"no_atom_moved_in_this_functional": true, "nearest_atoms_Å": {"O": [2.01, 2.01, 2.01, 2.01, 2.01, 2.01]}, "guest_off_its_site_Å": 0.0, "largest_move_of_a_host_atom_Å": 0.1, "the_cell's_moment_μB": 5, "moment_on_the_guest_μB": 4.13, "highest_filled_orbital": {"eV": 1.14, "percent_on_the_guest": 39}, "lowest_empty_orbital": {"eV": 3.03, "percent_on_the_guest": 92}}, "-1": {"nearest_atoms_Å": {"O": [2.08, 2.08, 2.09, 2.09, 2.12, 2.12]}, "guest_off_its_site_Å": 0.0, "largest_move_of_a_host_atom_Å": 0.22, "the_cell's_moment_μB": 4, "moment_on_the_guest_μB": 3.6, "highest_filled_orbital": {"eV": 4.35, "percent_on_the_guest": 94}, "lowest_empty_orbital": {"eV": 5.39, "percent_on_the_guest": 93}}}}, "HSE06": {"moments_and_shares": "Hirshfeld's and Voronoi's, in our DFT code", "nearest_atoms_of_the_replaced_atom_Å": {"O": [1.92, 1.92, 1.92, 1.92, 1.92, 1.92]}, "by_charge": {"+2": {"guest_off_its_site_Å": 0.0, "largest_move_of_a_host_atom_Å": 0.07, "the_cell's_moment_μB": 3, "moment_on_the_guest_μB": 2.87, "highest_filled_orbital": {"eV": -0.11, "percent_on_the_guest": 0}, "lowest_empty_orbital": {"eV": 2.33, "percent_on_the_guest": 37}}, "+1": {"nearest_atoms_Å": {"O": [1.88, 1.88, 1.88, 1.88, 1.9, 1.9]}, "guest_off_its_site_Å": 0.0, "largest_move_of_a_host_atom_Å": 0.04, "the_cell's_moment_μB": 2, "moment_on_the_guest_μB": 1.98, "highest_filled_orbital": {"eV": -0.01, "percent_on_the_guest": 50}, "lowest_empty_orbital": {"eV": 3.8, "percent_on_the_guest": 80}}, "0": {"nearest_atoms_Å": {"O": [2.0, 2.0, 2.0, 2.0, 2.0, 2.0]}, "guest_off_its_site_Å": 0.0, "largest_move_of_a_host_atom_Å": 0.09, "the_cell's_moment_μB": 5, "moment_on_the_guest_μB": 4.2, "highest_filled_orbital": {"eV": 0.83, "percent_on_the_guest": 23}, "lowest_empty_orbital": {"eV": 4.97, "percent_on_the_guest": 86}}, "-1": {"nearest_atoms_Å": {"O": [2.07, 2.07, 2.1, 2.1, 2.12, 2.12]}, "guest_off_its_site_Å": 0.0, "largest_move_of_a_host_atom_Å": 0.21, "the_cell's_moment_μB": 4, "moment_on_the_guest_μB": 3.58, "highest_filled_orbital": {"eV": 3.52, "percent_on_the_guest": 88}, "lowest_empty_orbital": {"eV": 7.59, "percent_on_the_guest": 69}}}}, "DD-RSH-CAM": {"moments_and_shares": "Hirshfeld's and Voronoi's, in our DFT code", "nearest_atoms_of_the_replaced_atom_Å": {"O": [1.91, 1.91, 1.91, 1.91, 1.91, 1.91]}, "by_charge": {"+2": {"guest_off_its_site_Å": 0.0, "largest_move_of_a_host_atom_Å": 0.07, "the_cell's_moment_μB": 3, "moment_on_the_guest_μB": 3.87, "highest_filled_orbital": {"eV": -0.13, "percent_on_the_guest": 0}, "lowest_empty_orbital": {"eV": 3.18, "percent_on_the_guest": 18}}, "+1": {"nearest_atoms_Å": {"O": [1.96, 1.96, 1.97, 1.97]}, "guest_off_its_site_Å": 0.0, "largest_move_of_a_host_atom_Å": 0.07, "the_cell's_moment_μB": 4, "moment_on_the_guest_μB": 4.09, "highest_filled_orbital": {"eV": 0.19, "percent_on_the_guest": 10}, "lowest_empty_orbital": {"eV": 3.35, "percent_on_the_guest": 21}}, "0": {"nearest_atoms_Å": {"O": [2.0, 2.0, 2.0, 2.0, 2.0, 2.0]}, "guest_off_its_site_Å": 0.0, "largest_move_of_a_host_atom_Å": 0.09, "the_cell's_moment_μB": 5, "moment_on_the_guest_μB": 4.4, "highest_filled_orbital": {"eV": 0.31, "percent_on_the_guest": 11}, "lowest_empty_orbital": {"eV": 8.89, "percent_on_the_guest": 83}}, "-1": {"nearest_atoms_Å": {"O": [2.07, 2.07, 2.11, 2.11, 2.12, 2.12]}, "guest_off_its_site_Å": 0.0, "largest_move_of_a_host_atom_Å": 0.22, "the_cell's_moment_μB": 4, "moment_on_the_guest_μB": 3.68, "highest_filled_orbital": {"eV": 2.98, "percent_on_the_guest": 87}, "lowest_empty_orbital": {"eV": 10.12, "percent_on_the_guest": 3}}}}}, "structure": {"host": {"relaxed_in": "r²SCAN", "relaxed_by": "our DFT code", "origin_choice": 2, "cell": {"a": 8.085}, "sites": [["Mg", "8a", 0.125, 0.125, 0.125], ["Al", "16d", 0.5, 0.5, 0.5], ["O", "32e", 0.2636, 0.2636, 0.2636]], "starting_structure": "a measured one from the Crystallography Open Database"}, "defect_in_r²SCAN": {"supercell_vectors_Å": [[-8.085, -4.042, 4.042], [-4.042, 4.042, 8.085], [-4.042, 8.085, -4.042]], "the_16_nearest_atoms_from_the_guest_by_charge_Å": {"+2": [["O", -1.86, -0.09, -0.09], ["O", -0.09, -0.09, -1.86], ["O", 1.86, 0.09, 0.09], ["O", 0.09, 0.09, 1.86], ["O", 0.09, 1.86, 0.09], ["O", -0.09, -1.86, -0.09], ["Al", -0.01, 2.05, 2.05], ["Al", 0.01, -2.05, -2.05], ["Al", -2.05, -2.05, 0.01], ["Al", 2.05, 2.05, -0.01], ["Al", -2.05, 0.01, -2.05], ["Al", 2.05, -0.01, 2.05], ["O", -1.88, -1.88, -1.88], ["O", 1.88, 1.88, 1.88], ["Mg", 1.04, -3.05, 1.04], ["Mg", -1.04, 3.05, -1.04]], "+1": [["O", 1.89, 0.11, 0.09], ["O", -1.89, -0.11, -0.09], ["O", -0.09, -0.11, -1.89], ["O", 0.09, 0.11, 1.89], ["O", 0.11, 1.91, 0.11], ["O", -0.11, -1.91, -0.11], ["Al", 2.04, -0.01, 2.04], ["Al", -2.04, 0.0, -2.04], ["Al", 2.04, 2.05, 0.0], ["Al", 0.0, 2.05, 2.04], ["Al", -2.04, -2.05, 0.0], ["Al", 0.0, -2.05, -2.04], ["O", 1.9, 1.89, 1.9], ["O", -1.9, -1.89, -1.9], ["Mg", -1.03, 3.04, -1.03], ["Mg", 1.03, -3.05, 1.03]], "0": [["O", 0.14, 2.0, 0.14], ["O", 2.0, 0.14, 0.14], ["O", -2.0, -0.14, -0.14], ["O", -0.14, -0.14, -2.0], ["O", 0.14, 0.14, 2.0], ["O", -0.14, -2.0, -0.14], ["Al", -2.04, -0.01, -2.04], ["Al", 2.04, 0.01, 2.04], ["Al", 0.01, 2.04, 2.04], ["Al", -0.01, -2.04, -2.05], ["Al", 2.04, 2.04, 0.01], ["Al", -2.05, -2.04, -0.01], ["O", -1.93, -1.92, -1.93], ["O", 1.93, 1.92, 1.93], ["Mg", 1.02, 1.02, -3.04], ["Mg", -3.04, 1.02, 1.02]], "-1": [["O", 2.06, 0.18, 0.16], ["O", -2.06, -0.18, -0.16], ["O", -0.16, -0.18, -2.08], ["O", 0.16, 0.18, 2.08], ["O", 0.18, 2.11, 0.18], ["O", -0.18, -2.11, -0.18], ["Al", -2.03, -0.03, -2.03], ["Al", 2.03, 0.03, 2.03], ["Al", 0.03, 2.05, 2.04], ["Al", -0.03, -2.05, -2.05], ["Al", -2.04, -2.05, -0.03], ["Al", 2.04, 2.05, 0.03], ["Mg", -3.02, 1.01, 1.0], ["Mg", 3.02, -1.01, -1.0], ["Mg", -1.0, -1.01, 3.02], ["Mg", 1.0, 1.01, -3.02]]}}}, "notes": {"on all the methods": ["Charges from +2 to −3 were calculated, in a supercell of 84 atoms whose images lie 9.9 Å apart. There, at one mean-value k-point, away from Γ, VASP relaxed 63 defect structures with PBEsol, and then, with r²SCAN, the best at each charge that the defect held. A relaxation stops, often at its first step in the second functional, once it is predicted to gain under 4 meV more in the first or 8 meV in the second (16 after its first step), and that gain is counted. One that runs out of steps may have up to 50 meV left. The size correction (after Kumagai and Oba) uses a static permittivity of 8.0. Of the structures in PBEsol, 20 began from random distortions, at charges of +2, +1, 0, −1 and −2. Where PBEsol left other forms near the best there, the lowest few were relaxed in r²SCAN too. Last, two in PBEsol began from the best structure of a nearby charge. That stage found no clearly lower state that is counted.", "Only the nearest neighbours are listed, so longer bonds may be left out.", "Every value leaves out spin–orbit coupling, which in r²SCAN hardly changes the host's gap.", "The host was relaxed with its symmetry kept. On a coarser k-mesh that both codes took, VASP's gap with the supercell's PAW files differs from our DFT code's in HSE06 by −0.018 eV (−0.3%), and in DD-RSH-CAM by −0.079 eV (−0.9%). The conduction-band bottom is set by our DFT code's gap, so depths below it from VASP's cells would change by as much against VASP's own.", "DD-RSH-CAM's share of exact exchange comes from the electronic permittivity in r²SCAN, and wasn't made self-consistent. Fitted to the screening in the random-phase approximation on r²SCAN's bands, its inverse range is 1.50 Å⁻¹.", "The search can still miss a lower structure. In 91 settled defects of a random sample, twelve further random starting structures at each charge that they held lowered the least energy at some Fermi level by over 0.1 eV in 11, in r²SCAN's first supercell. The median of those falls was 0.4 eV (17% of the gap), and the largest 1.9 eV. Counting unstable charges too, 27 of 424 states fell by over 0.1 eV. This record's values include no such further random structures.", "To scale any error here, 0.1 eV is 1.4% of this crystal's gap in HSE06. The tests and other runs of ours that the methods' notes cite mostly used earlier builds of the programs."], "on r²SCAN": ["Aligned by the mean electrostatic potential, HSE06's valence-band top lies 0.86 eV below r²SCAN's, and its conduction-band bottom 0.11 eV above r²SCAN's, whose gap is 6.20 eV with the supercell's settings. Unless it is said below, a deep level stays put while those edges move, so its depth changes by that edge's shift.", "With r²SCAN, VASP also relaxed the states that are stable or nearly so in a larger supercell, of 182 atoms whose images lie 12.8 Å apart, and corrected them likewise. That changed their energies by −0.14 eV at +2, −0.06 eV at +1, −0.02 eV at 0, −0.08 eV at −1 and −0.18 eV at −2. The results include those changes, while the structures and the relaxation that follows a capture are the first cell's. Any other charge takes the change of the nearest one that was repeated. Counting from the valence-band top, the first cell alone gave (+2/+1) at 0.91 eV; (+1/0) at 2.13 eV; (0/−1) at 4.68 eV.", "At a charge of −1, with four unpaired electrons and 92% of the atoms' spin on one Fe, it has 6 O at 2.08 to 2.12 Å, where Al had 6 O at 1.92 Å. At a charge of 0, with five unpaired electrons and 85% of the atoms' spin on one Fe, it has 6 O at 2.01 Å, where Al had 6 O at 1.92 Å. At a charge of +1, with two unpaired electrons and 94% of the atoms' spin on one Fe, it has 6 O at 1.90 Å, where Al had 6 O at 1.92 Å. At a charge of +2, with three unpaired electrons and 90% of the atoms' spin on one Fe, it has 6 O at 1.86 Å, where Al had 6 O at 1.92 Å.", "At a charge of −1 the defect can capture a hole from the valence-band top, which frees 4.62 eV. The atoms then move, by 1.2 amu^½ Å in mass-weighted distance, and give 1.10 eV to phonons, so the emission peaks at 3.52 eV. Of that relaxation, 0.47 eV is the correction for the cell's size, mostly for the ions' polarisation beyond it. The motion and its forces are only those within the cell. By the forces that set off that motion, the phonons' mean energy is 76 meV, and so the Huang–Rhys factor is 14. That makes the band 0.68 eV wide at half its height in the cold, and 0.72 eV at 300 K. The two states' parabolas cross 2.8 eV up, which is the classical barrier to capture without light. Any error in HSE06's gap passes into these energies. Stiff modes rule the phonons' mean energy, so the Huang–Rhys factor is a lower bound. This isn't the light of a transition within Fe's own d or f shells, which wasn't calculated. The hole is taken from its band's edge, though by this method it first traps itself in this crystal, by 0.67 eV, which would lower the zero-phonon line by as much. In our tests of an earlier version of this method in GaN, emission peaks were 0.15 to 0.9 eV too low, or 4 to 26% of its gap.", "At a charge of +2, −2 and −3 at least one starting structure didn't settle, or moved atoms too far out for this cell, and is left out. Where Fe has a partly filled d or f shell, its levels are less sure, since r²SCAN misplaces such a shell. The search stops at a charge of +2, though the defect may have more electrons to lose. So a level may be missing, and the formation energy too high where the Fermi level is low. Runs beyond it were made, but some didn't settle or moved atoms too far out for this cell.", "With the Fermi level at the valence-band top, the formation energy is 20.87 eV at a charge of −3. By these runs that charge is never stable, and in a larger cell the defect may not keep it.", "O₂ is taken as no richer than at 1000 K and 1 bar, and all else is at 0 K. With the Fermi level less than 1.74 eV above the valence-band top, or less than 2.13 eV below the conduction-band bottom, its energy is below zero, so it would form until it had pushed the Fermi level back.", "HSE06 often makes so wide a gap too narrow, by a few tenths of an eV or, in the widest, by over 2 eV, so levels may lie further from one edge or both than is given, and one just inside the true gap may be missed. The edges' error also passes into the formation energies of charged states, and of those with a shallow or localised carrier.", "The chemical potentials rest on energies at 0 K in r²SCAN, by our DFT code, of the elements, the host and any competing phases, each relaxed within its symmetry and searched for lower magnetic states in small cells. Those phases were picked from lists of known and predicted crystals by earlier calculations and learned potentials' estimates, so one may have been missed. Unmeasured cells that seem to be only the host with a little of the guest weren't counted.", "The formation energy depends only on the difference between the two chemical potentials, and other pairs may give the same."], "on HSE06": ["Our DFT code then relaxed the perfect cell and nine of the defect's structures in HSE06, on the same lattice. The perfect cell's atoms hardly moved. The valence-band top and the gap of 7.18 eV are HSE06's by our DFT code for the crystal's own cell, whose atoms were relaxed likewise, but on a k-mesh and with its symmetry kept. That hardly changed the gap.", "At each structure's end our DFT code searched for a lower electronic state, with the net spin free. The atoms were held in that search, so it can miss a state that is lower only once they have moved. For the states that count it found none more than 0.03 eV lower.", "At a charge of +1 the defect was also relaxed from the structure and spin that it has in DD-RSH-CAM, which gave no clearly lower state that it holds tightly.", "With r²SCAN, VASP also relaxed the states that are stable or nearly so in a larger supercell, of 182 atoms whose images lie 12.8 Å apart, and corrected them likewise. That changed their energies by −0.14 eV at +2, −0.06 eV at +1, −0.02 eV at 0, −0.08 eV at −1 and −0.18 eV at −2. HSE06 wasn't run in that cell, and its energies at those charges are given the same changes. Any other charge takes the change of the nearest one that was repeated.", "As the Fermi level rises through the gap, the defect's charge goes from +2 to +1, then 0, then −1. (+2/+1) lies 0.46 eV above the valence-band top and 6.73 eV below the conduction-band bottom. (+1/0) lies 1.52 eV above the valence-band top and 5.66 eV below the conduction-band bottom. (0/−1) lies 4.29 eV above the valence-band top and 2.90 eV below the conduction-band bottom.", "Counting from the valence-band top, the study from r²SCAN's energies, in the same gap, has (+2/+1) at 0.99 eV; (+1/0) at 2.18 eV; (0/−1) at 4.62 eV.", "At a charge of −1, with four unpaired electrons and 90% of the atoms' spin on one Fe, it has 6 O at 2.07 to 2.12 Å, where Al had 6 O at 1.92 Å. At a charge of 0, with five unpaired electrons and 84% of the atoms' spin on one Fe, it has 6 O at 2.00 Å, where Al had 6 O at 1.92 Å.", "The defect's own relaxation in HSE06 gained 0.03 eV at +2, 0.03 eV at +1, 0.00 eV at 0, 0.02 eV at −1, 0.01 eV at −2 and 0.03 eV at −3.", "At a charge of −1 the defect can capture a hole from the valence-band top, which frees 4.29 eV. The atoms then move, by 1.2 amu^½ Å in mass-weighted distance, and give 1.18 eV to phonons, so the emission peaks at 3.11 eV. Of that relaxation, 0.48 eV is the correction for the cell's size, mostly for the ions' polarisation beyond it. The motion and its forces are only those within the cell. By the forces that set off that motion, the phonons' mean energy is 77 meV, and so the Huang–Rhys factor is 15. That makes the band 0.71 eV wide at half its height in the cold, and 0.75 eV at 300 K. The two states' parabolas cross 2.0 eV up, which is the classical barrier to capture without light. Any error in HSE06's gap passes into these energies. Stiff modes rule the phonons' mean energy, so the Huang–Rhys factor is a lower bound. This isn't the light of a transition within Fe's own d or f shells, which wasn't calculated. This hybrid's light, as it's calculated here, wasn't checked against measurement.", "At a charge of +2, −2 and −3 at least one starting structure didn't settle, or moved atoms too far out for this cell, and is left out. Where Fe has a partly filled d or f shell, its levels are less sure, since its starting structures and spins come from semilocal functionals, and a hybrid too can misplace such a shell. The search stops at a charge of +2, though the defect may have more electrons to lose. So a level may be missing where the Fermi level is low. Runs beyond it were made, but some didn't settle or moved atoms too far out for this cell.", "HSE06 often makes so wide a gap too narrow, by a few tenths of an eV or, in the widest, by over 2 eV, so levels may lie further from one edge or both than is given, and one just inside the true gap may be missed."], "on DD-RSH-CAM": ["Our DFT code then relaxed the perfect cell and nine of the defect's structures in DD-RSH-CAM, on the same lattice. The perfect cell's atoms moved by up to 0.01 Å, which gained 0.05 eV, and the defect's structures were given the same moves beforehand. The valence-band top and the gap of 9.24 eV are DD-RSH-CAM's by our DFT code for the crystal's own cell, whose atoms were relaxed likewise, but on a k-mesh and with its symmetry kept. That narrowed the gap by 0.02 eV. DD-RSH-CAM's share of exact exchange falls from 100% at short range to 34% at long range, which is the inverse of the crystal's electronic permittivity, and is half way between at 0.3 Å.", "At each structure's end our DFT code searched for a lower electronic state, with the net spin free. The atoms were held in that search, so it can miss a state that is lower only once they have moved. At a charge of +1 the state that counts is that search's, with four unpaired electrons, and lies 0.85 eV below the state with two unpaired electrons from which the search began, which is part of its gain on relaxing.", "At a charge of +1 the defect was also relaxed from the structure and spin that it has in HSE06, which gave no clearly lower state that it holds tightly.", "With r²SCAN, VASP also relaxed the states that are stable or nearly so in a larger supercell, of 182 atoms whose images lie 12.8 Å apart, and corrected them likewise. That changed their energies by −0.14 eV at +2, −0.06 eV at +1, −0.02 eV at 0, −0.08 eV at −1 and −0.18 eV at −2. DD-RSH-CAM wasn't run in that cell, and its energies at those charges are given the same changes. Any other charge takes the change of the nearest one that was repeated.", "As the Fermi level rises through the gap, the defect's charge goes from +2 to +1, then 0, then −1. (+2/+1) lies 0.98 eV above the valence-band top and 8.26 eV below the conduction-band bottom. (+1/0) lies 1.45 eV above the valence-band top and 7.78 eV below the conduction-band bottom. (0/−1) lies 6.09 eV above the valence-band top and 3.14 eV below the conduction-band bottom.", "Counting from the valence-band top, the study from r²SCAN's energies, in HSE06's gap of 7.2 eV, has (+2/+1) at 0.99 eV; (+1/0) at 2.18 eV; (0/−1) at 4.62 eV. That puts (+2/+1) 6.19 eV, (+1/0) 5.01 eV and (0/−1) 2.57 eV below HSE06's conduction-band bottom.", "At a charge of −1, with four unpaired electrons and 92% of the atoms' spin on one Fe, it has 6 O at 2.07 to 2.12 Å, where Al had 6 O at 1.91 Å. At a charge of 0, with five unpaired electrons and 88% of the atoms' spin on one Fe, it has 6 O at 2.00 Å, where Al had 6 O at 1.91 Å.", "The defect's own relaxation in DD-RSH-CAM gained 0.08 eV at +2, 0.91 eV at +1, 0.01 eV at 0, 0.02 eV at −1, 0.02 eV at −2 and 0.11 eV at −3.", "At a charge of −1 the defect can capture a hole from the valence-band top, which frees 6.09 eV. The atoms then move, by 1.3 amu^½ Å in mass-weighted distance, and give 1.35 eV to phonons, so the emission peaks at 4.74 eV. Of that relaxation, 0.49 eV is the correction for the cell's size, mostly for the ions' polarisation beyond it. The motion and its forces are only those within the cell. By the forces that set off that motion, the phonons' mean energy is 78 meV, and so the Huang–Rhys factor is 17. That makes the band 0.77 eV wide at half its height in the cold, and 0.80 eV at 300 K. The two states' parabolas cross 4.2 eV up, which is the classical barrier to capture without light. Any error in DD-RSH-CAM's gap passes into these energies. Stiff modes rule the phonons' mean energy, so the Huang–Rhys factor is a lower bound. This isn't the light of a transition within Fe's own d or f shells, which wasn't calculated. This hybrid's light, as it's calculated here, wasn't checked against measurement.", "At a charge of +2, −2 and −3 at least one starting structure didn't settle, or moved atoms too far out for this cell, and is left out. Where Fe has a partly filled d or f shell, its levels are less sure, since its starting structures and spins come from semilocal functionals, and a hybrid too can misplace such a shell. The search stops at a charge of +2, though the defect may have more electrons to lose. So a level may be missing where the Fermi level is low. Runs beyond it were made, but some didn't settle or moved atoms too far out for this cell.", "In our tests on oxides of Zn, Cd or main-group metals, DD-RSH-CAM's gap was usually wider than the measured one, in nine of them by 0.7 eV on average. So this gap may be too wide, and levels may lie nearer one edge or both than is given."]}, "run_times": ["HSE06 single point, with a search for lower states, in our DFT code, 2 runs (84 atoms): 163 to 462 s each on 8 vCPUs (AMD EPYC, Intel Xeon).", "HSE06 relaxation, with a search for lower states, in our DFT code, 10 runs (84 atoms): 75 to 1,679 s each on 8 vCPUs (AMD EPYC, Intel Xeon).", "HSE06 band edges of the host in our DFT code (14 atoms): 12 s on 16 vCPUs (AMD EPYC).", "HSE06 relaxation of the host's own cell in our DFT code (14 atoms): 20 s on 8 vCPUs (AMD EPYC).", "HSE06 band edges of the host in our DFT code (14 atoms): 80 s on 8 vCPUs (Intel Xeon).", "DD-RSH-CAM single point, with a search for lower states, in our DFT code, 2 runs (84 atoms): 335 to 495 s each on 8 vCPUs (AMD EPYC, Intel Xeon).", "DD-RSH-CAM relaxation, with a search for lower states, in our DFT code, 10 runs (84 atoms): 305 to 4,726 s each on 8 vCPUs (AMD EPYC).", "DD-RSH-CAM band edges of the host in our DFT code (14 atoms): 18 s on 16 vCPUs (AMD EPYC).", "DD-RSH-CAM relaxation of the host's own cell in our DFT code (14 atoms): 108 s on 8 vCPUs (Intel Xeon).", "DD-RSH-CAM band edges of the host in our DFT code (14 atoms): 52 s on 8 vCPUs (AMD EPYC).", "HSE06 single point of a reference in our DFT code, 2 runs (1 atoms): 11 to 72 s each on 8 vCPUs (AMD EPYC).", "r²SCAN single point, with a search for lower states, in our DFT code, 5 runs (84 atoms): 34 to 432 s each on 8 vCPUs (AMD EPYC, Intel Xeon).", "r²SCAN single point of a reference in our DFT code, 2 runs (1 atoms): 3 to 8 s each on 8 vCPUs (AMD EPYC)."]}